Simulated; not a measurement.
{"formula": "YNi2Sn2", "space_group": "I4/mmm", "property": "orbital make-up of the electronic states", "method": {"name": "r²SCAN, with Löwdin's projections of the states", "program": "our DFT code", "known_error": "In our tests on 61 crystals, our DFT code and VASP agreed within 0.05 eV on a centre and 1 point on a share nine times in ten, but another choice of orbitals often changes a share by 10 to 60% of itself, and typically moves a centre by 0.1 eV, or by 0.3 for an early metal's d and 0.7 for a metal's p."}, "notes": ["Our DFT code projects the states on free atoms' orbitals, made orthogonal by Löwdin's method, and our own script averages over energy, so counts and shares are approximate.", "A shell's centre is the mean energy of the middle 80% of its filled states, over all its element's atoms, and its marks are the means around their 10% and 90% points. Its count includes its share of the bonds, so a formally empty shell has one too.", "Energies are from the Fermi level, and states are counted down to −12 eV, or −17 for Y 4d, Sn 5s and Sn 5p. A shell may have gaps between its marks, so its centre is a mean and needn't be a level. Weight in a distant band can pull a mark far out, and the centre too.", "Densities of states are of both spins, and are converged to about 5%, except beside narrow peaks and in dips. Those at the Fermi level are averaged over about 0.1 eV, so beside a steep edge they take in its tail.", "The rest of the states lies in shells that aren't named, such as most elements' outer s, or in no orbital, as between the atoms. Most metals' empty p shells aren't projected on, so their neighbours' counts and shares take in part of that weight.", "The d shell of Y is wide enough to take in part of the neighbours' states, so its weight in the filled states and at the Fermi level can be too high.", "These states are calculated without spin–orbit coupling, which would split Sn 5p."], "values": {"filled_shells": {"Y 4d": {"electrons_per_atom": 2.1, "centre_eV": -2.22, "lower_mark_eV": -7.0, "upper_mark_eV": -0.2}, "Ni 3d": {"electrons_per_atom": 9.0, "centre_eV": -1.76, "lower_mark_eV": -3.0, "upper_mark_eV": -0.7}, "Sn 5s": {"electrons_per_atom": 1.4, "centre_eV": -8.08, "lower_mark_eV": -9.8, "upper_mark_eV": -4.0}, "Sn 5p": {"electrons_per_atom": 3.1, "centre_eV": -3.21, "lower_mark_eV": -6.0, "upper_mark_eV": -1.0}}, "states_at_the_fermi_level_per_eV_per_atom": 0.63, "mean_states_per_eV_per_atom_in_ranges_from_the_fermi_level": {"−1.5 to 0 eV": 1.16, "−0.3 to 0 eV": 0.77, "0 to 0.3 eV": 0.5, "0 to 1.5 eV": 0.35}, "shares_at_the_fermi_level_percent": {"Ni 3d": 45, "Y 4d": 26, "Sn 5p": 21, "Sn 5s": 3, "the rest": 5}, "states_at_the_fermi_level_per_eV_per_atom_of_its_element": {"Y 4d": 0.83, "Ni 3d": 0.71, "Sn 5s": 0.043, "Sn 5p": 0.32}}, "structure": {"cell": {"a": 4.339, "c": 10.383}, "sites": [["Y", "2a", 0, 0, 0], ["Ni", "4d", 0, 0.5, 0.25], ["Sn", "4e", 0, 0, 0.3648]], "relaxed_in": "r²SCAN", "starting_structure": "a calculated one from the Open Quantum Materials Database"}, "ground_state": {"method": "r²SCAN", "program": "our DFT code", "energy_above_hull_meV_per_atom": 77, "magnetic_order": "none"}, "notes_on_the_results": {"notes": ["Within 1.5 eV of the Fermi level the density of states, per eV and atom and averaged over about 0.1 eV, is highest (3.38) at the lower end of that range. Within 1.5 eV of the Fermi level it is lowest (0.17) at +1.40 eV.", "The remaining notes are on the crystal's structure and ground state.", "Another structure of this formula, one built by analogy in space group P4/nmm, lies 63 meV per atom below the crystal."]}, "run_times": {"this_property": ["Our DFT code, r²SCAN single point with density of states (5 atoms, 9×9×9 k-mesh, 16×16×16 k-mesh for the density of states): 47 s on 4 vCPUs (Intel Xeon)."]}}